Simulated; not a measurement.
{"formula": "Ba3ScSn2O9", "space_group": "P-3m1", "property": "magnetic moments under pressure", "method": {"name": "r²SCAN, from cells of slightly less and more volume with the shape and atoms relaxed, at 0 K", "program": "dft", "known_error": "In our tests of r²SCAN on three strongly magnetic metals, the net moment's fall with pressure was within 12% of the measured one in two of them, but three times too small in YFe₂, and in 29 crystals whose d ln m/d ln V was 1 or more, another meta-GGA found no magnetic order in half, and typically differed by a factor of two in the rest."}, "notes": ["The values leave out spin–orbit coupling.", "The remaining notes are on the crystal's structure and ground state.", "r²SCAN can give a metal moments that are too large, or that the real one lacks, and can choose the wrong order."], "caution": "The crystal's structure or ground state is in some doubt; see the notes after the results.", "structure": {"cell": {"a": 5.869, "c": 7.194}, "sites": [["Ba", "1a", 0, 0, 0], ["Ba", "2d", "1/3", "2/3", 0.3361], ["Sc", "1b", 0, 0, 0.5], ["Sn", "2d", "1/3", "2/3", 0.8329], ["O", "3e", 0.5, 0, 0], ["O", "6i", 0.1681, 0.8319, 0.6693]], "relaxed_in": "r²SCAN", "starting_structure": "a calculated one from the Alexandria database"}, "values": {"log_moment_slope_with_log_volume": 0.31, "hydrostatic_bulk_modulus_GPa": 146}, "ground_state": {"method": "r²SCAN", "program": "dft", "energy_above_hull_meV_per_atom": 14, "magnetic_order": "ferromagnetic", "kind_of_order_is_decided_in_this_method": false}, "notes_on_the_results": {"notes": ["With 2% less and more volume (steps of 0.02 in ln V), and the shape and atoms relaxed, in the same magnetic order, the pressure changes by +3.06 and −2.79 GPa, which is a bulk modulus of 146 GPa. Each 1% of volume changes a by 0.34% and c by 0.33%.", "The integral of the spin density's size, which is 0.08 μB per atom, changes by −0.62% when squeezed and by +0.61% when stretched, so d ln m/d ln V is 0.31. The net moment doesn't change.", "The remaining notes are on the crystal's structure and ground state.", "The magnetic order is undecided, since the lowest states are too close to rank with confidence.", "The ground state's Fermi level lies about 0.2 eV below a gap of about 3.4 eV, with 1 hole between them for every 15 atoms. The crystal's carriers and moments are those of holes in its anions' p bands. A functional without exact exchange spreads such holes too far, and so can a hybrid on the same symmetric structure. A real crystal would probably trap them, on single anions or in bonds between two, and not be a magnetic metal."]}, "run_times": {"this_property": ["r²SCAN relaxation in a fixed cell, 5 runs (15 atoms, 525 k-points, spin-polarised): from 21 s (2 steps) to 34 s (3 steps) on 16 vCPUs (AMD EPYC), summing to 2.5 min."]}}